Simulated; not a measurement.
{"formula": "Ag3TeS3Br", "space_group": "R3m", "property": "electric field gradients and quadrupole couplings", "method": {"name": "r²SCAN+rVV10", "program": "dft", "known_error": "In our tests on 74 crystals, 83 quadrupole couplings of various elements lay typically 10% from the measured ones, and within 25% four times in five, though small ones can be far off."}, "notes": ["The gradients are for atoms at rest. Vzz is the tensor's principal value of largest size. A coupling is the size of eQVzz/h, for the isotope's tabulated quadrupole moment Q (Stone, IAEA, INDC(NDS)-0833, 2021).", "Spin–orbit coupling is left out, which can move the gradients at and beside Te. In our tests it moved some heavy elements' by next to nothing, and Bi's in Bi₂Se₃ by over half.", "The remaining notes are on the crystal's structure and ground state.", "r²SCAN+rVV10 puts Cu's and Ag's filled d levels too high, so such a compound's gap is typically 0.6 to 1.1 eV too narrow, and can close."], "structure": {"cell": {"a": 7.854, "c": 11.275}, "sites": [["Ag", "9b", 0.1294, 0.8706, 0], ["Te", "3a", 0, 0, 0.6685], ["S", "9b", 0.1513, 0.8487, 0.7754], ["Br", "3a", 0, 0, 0.3316]], "relaxed_in": "r²SCAN+rVV10", "starting_structure": "a calculated one, made by putting other elements into a structure from the Materials Project or the Crystallography Open Database and relaxing it with the learned potential PET-OMat"}, "values": {"sites": {"Ag": {"Vzz_1e21_V_per_m2": 5.07, "asymmetry": 0.65}, "Te": {"Vzz_1e21_V_per_m2": -32.9, "asymmetry": 0.0}, "S": {"Vzz_1e21_V_per_m2": 18.3, "asymmetry": 0.52, "isotope": "33S", "quadrupole_coupling_size_MHz": 30.8, "highest_NQR_line_MHz": 16.1}, "Br": {"Vzz_1e21_V_per_m2": -13.1, "asymmetry": 0.0, "Vzz_axis": "along c", "isotope": "79Br", "quadrupole_coupling_size_MHz": 97.5, "highest_NQR_line_MHz": 48.7}}}, "ground_state": {"method": "r²SCAN+rVV10", "program": "dft", "energy_above_hull_meV_per_atom": 5, "magnetic_order": "none"}, "notes_on_the_results": {"notes": ["By Löwdin's projections, Br's p orbital along the axis of Vzz holds 1.93 electrons, and the two across it 1.85 each on average. These counts move charge from anions to cations, so they compare only between sites with like neighbours, and to about 0.03 electron. In our tests an imbalance of under 0.2 electron followed the gradient poorly."]}, "run_times": {"this_property": ["r²SCAN+rVV10 single point with electric field gradients (8 atoms, 200 k-points): 22 s on 4 vCPUs (Intel Xeon).", "r²SCAN+rVV10 single point (8 atoms, 200 k-points): 28 s on 4 vCPUs (Intel Xeon).", "Together these used 3.3 vCPU-minutes."]}}